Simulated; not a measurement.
{"formula": "K4U3PuO12", "space_group": "C2/m", "property": "relaxed structure and formation energy", "method": {"name": "r²SCAN+U (U = 1 eV on uranium and 1 eV on Pu)", "program": "dft", "known_error": "On 18 oxides and halides of Np and Pu in our tests, each left out of the fit of its elements' energies, it missed measured formation enthalpies by 0.04 eV per atom on average, but, partly against estimated enthalpies, it put some halides 0.05 to 0.27 too low."}, "notes": ["A learned potential took the relaxation's first steps, and DFT finished it. No distortion of lower symmetry was looked for, except any that an order of spins or orbitals brings, so the crystal may be unstable against one.", "The values with spin–orbit coupling rest on a further run, with no atom moved and the spins started along c. All the others leave it out.", "The hull is built from a list of measured and predicted phases of these elements, in the same method. Most of those were relaxed by a learned potential and then loosely by DFT, which in a few left the potential's cell as it was.", "The energies of the metals with a U, and of O₂, F₂ and Cl₂, each have a shift that is fitted to measured formation enthalpies.", "The density takes Pu's mass number as 244.", "A label such as K1 counts that element's sites, in the structure's order.", "The formation energy is relative to bcc K, uranium's fitted energy, Pu's fitted energy and O₂'s fitted energy.", "Our list of phases has no other structure of this formula, so none was compared.", "The moments on uranium and plutonium are the spins alone, without the orbital moment, which opposes the spin and is usually as large or larger. The real moments on uranium and plutonium, and their order, may be quite different, or they may vanish.", "Uranium and plutonium have no stable isotopes, so this crystal is radioactive.", "The formation energy isn't corrected for spin–orbit coupling.", "In our tests on UO₂, CeO₂ and CeF₃, the gap in r²SCAN+U was about 1 to 3 eV too narrow (against the measured gaps in Chen and Kaltsoyannis, J. Phys. Chem. C 126, 11426, 2022; Lukens et al., Chemical Science, 2023; and Itoh et al., Journal of Luminescence, 2009).", "With spin–orbit coupling a gap in r²SCAN+U is usually too narrow, so it needn't be nearer the real one than the gap without.", "r²SCAN+U can choose the wrong magnetic order, or give one to a crystal that really has none.", "With a U, an order of the f orbitals can distort a crystal far more than it really does."], "caution": "Some of these results are doubtful; see the notes after them.", "structure": {"cell": {"a": 8.623, "b": 12.175, "c": 7.458, "beta": 125.05}, "sites": [["K", "2a", 0, 0, 0], ["K", "2b", 0, 0.5, 0], ["K", "4f", 0.25, 0.25, 0.5], ["U", "2c", 0, 0, 0.5], ["U", "4e", 0.25, 0.25, 0], ["Pu", "2d", 0, 0.5, 0.5], ["O", "4g", 0, 0.2487, 0], ["O", "4i", 0.2337, 0, 0.4918], ["O", "8j", 0.1245, 0.1221, 0.7428], ["O", "8j", 0.1295, 0.3725, 0.7588]], "relaxed_in": "r²SCAN+U (U = 1 eV on uranium and 1 eV on Pu)", "before_relaxation": {"source": "a calculated one from the Alexandria database", "space_group": "Im-3m", "cell": {"a": 8.654}, "sites": [["K", "8c", 0.25, 0.25, 0.25], ["U", "6b", 0, 0.5, 0.5], ["Pu", "2a", 0, 0, 0], ["O", "12d", 0.25, 0, 0.5], ["O", "12e", 0.2589, 0, 0]]}}, "values": {"formation_energy_eV_per_atom": -3.092, "energy_above_hull_meV_per_atom": 26, "band_gap_eV": 1.37, "density_g_per_cm3": 6.77, "volume_Å3_per_atom": 16.02, "magnetic_order": "antiferromagnetic", "kind_of_order_is_decided_in_this_method": true, "net_moment_μB_per_formula_unit": 0.0, "band_gap_with_spin_orbit_eV": 1.11, "dimensions_of_bonding": 3, "is_polar": false, "nearest_neighbours_Å": {"U–O": 2.05, "Pu–O": 2.21, "K–O": 3.0}, "neighbours": {"K1, K2 and K3": "12 O at 3.00 to 3.11 Å [KO₁₂ cuboctahedron]", "U1": "6 O (2 at 2.05 and 4 at 2.10 Å) [UO₆ octahedron]", "U2": "6 O (2 at 2.10, 2 at 2.16 and 2 at 2.21 Å) [UO₆ octahedron]", "Pu": "6 O (4 at 2.21 and 2 at 2.26 Å) [PuO₆ octahedron]", "O1 and O3": "2 U at 2.10 to 2.21 Å (179° apart) and 4 K at 3.02 to 3.07 Å", "O2 and O4": "1 U at 2.05 to 2.10 Å, 1 Pu at 2.21 to 2.26 Å and 4 K at 3.00 to 3.11 Å"}, "shortest_distances_of_other_pairs_Å": {"K–U": 3.73, "K–Pu": 3.73}, "lowest_mixture_of_other_formulas": [{"formula": "KUO3", "space_group": "Pm-3m", "share_of_atoms": 0.5, "formation_energy_eV_per_atom": -3.177, "structure_is_from": "the Materials Project"}, {"formula": "K2UO4", "space_group": "I4/mmm", "share_of_atoms": 0.35, "formation_energy_eV_per_atom": -2.821, "structure_is_from": "the Materials Project"}, {"formula": "PuO2", "space_group": "Fm-3m", "share_of_atoms": 0.15, "formation_energy_eV_per_atom": -3.613, "structure_is_from": "the Materials Project"}], "energy_above_that_mixture_meV_per_atom": 26}, "notes_on_the_results": {"notes": ["The crystal's structure is within 0.1 Å of space group I4/mmm.", "The crystal's relaxation began in space group Im-3m with 20 atoms in the primitive cell, and didn't keep that symmetry.", "Through its 6 O, each U shares corners with 4 U (U–O–U 179°) and 2 Pu. Through its 6 O, Pu shares corners with 6 U. That count leaves out K.", "Occupations of the f shells' natural orbitals, out of 1 for each spin, with U = 1 eV on Pu and 1 eV on uranium: U2, majority 1.00, 0.26, 0.23, 0.19, 0.09, 0.08, 0.07 and minority 0.20, 0.17, 0.15, 0.09, 0.08, 0.07, 0.00; U1, 0.30, 0.27 × 2, 0.14 × 2, 0.13, 0.00 in both spins; Pu, majority 0.99 × 3, 0.98, 0.18, 0.16, 0.11 and minority 0.12, 0.11, 0.10, 0.04 × 3, 0.00. These 5f orbitals are found without spin–orbit coupling, which would mix them, so the real states are combinations of them.", "The electrons with a U may settle in several states, and this is the lowest that a search found in this cell. The orbitals with a U have less symmetry than the starting structure, and the atoms were free to follow.", "Whether the band gap is direct is left open, since the calculated cell, of 40 atoms, is nearly 8 copies of a smaller one, whose bands it folds together.", "Its band edges weren't searched for again with spin–orbit coupling, so its gap with that may be too wide."]}, "run_times": {"relaxation_and_ground_state": ["The learned potential PET-OMat, first guess at the structure, which DFT may not use (20 atoms): 11 s on 4 vCPUs (AMD EPYC).", "r²SCAN+U single point, 10 runs (20 atoms, spin-polarised): from 32 s to 3.0 min (both of those: 3×3×3 k-mesh) on 4 vCPUs, summing to 16 min.", "r²SCAN+U single point, 11 runs (spin-polarised): from 29 s (40 atoms, 12 k-points, light settings) to 2.2 min (40 atoms, 18 k-points, light settings) on 16 vCPUs (Intel Xeon), summing to 13 min.", "r²SCAN+U search for the lowest filling of the orbitals, 3 runs (spin-polarised, light settings): from 71 s (40 atoms, 4 k-points) to 18 min (20 atoms, 2×2×2 k-mesh) on 4 vCPUs (Intel Xeon), summing to 30 min.", "r²SCAN+U relaxation, 5 runs (spin-polarised): from 3.0 min (20 atoms, 108 k-points, 2 steps) to 13 min (20 atoms, 60 k-points, 21 steps) on 16 vCPUs (Intel Xeon), summing to 37 min.", "r²SCAN+U single point with band energies, 3 runs (40 atoms, spin-polarised): from 98 s (12 k-points, bands at 10 k-points) to 3.0 min (54 k-points, bands at 15 k-points) on 16 vCPUs (Intel Xeon), summing to 7.2 min.", "r²SCAN+U+SOC single point with band energies (40 atoms, 12 k-points, bands at 10 k-points): 36 min on 16 vCPUs (Intel Xeon).", "Together these used 28 vCPU-hours."]}}